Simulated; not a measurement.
{"pair": "V–Se", "atomic_numbers": [23, 34], "series": ["Short-range repulsion between V and another atom", "Short-range repulsion between Se and another atom"], "about": "The energy of two neutral atoms as they're pushed together, over that of the separate atoms in the same method. It sets how an ion scatters and slows in plasma etching, sputtering and implantation. Each value is that of the lowest electronic state found with the nuclei at rest. A real collision can be too fast to stay in that state, and can eject electrons, and in a solid the neighbours change the last few eV.", "method": "All-electron calculations in PySCF, spin-unrestricted, with scalar relativity (spin-free X2C), Gaussian nuclei, density fitting and no spin–orbit coupling. The basis is Dyall's uncontracted all-electron triple-zeta one, to which we added even-tempered diffuse functions, and d and f functions in its gaps. It has no counterpoise correction. Of the functionals, r²SCAN is the main one, and only ωB97M-V has a term for dispersion.", "search": "At each distance r²SCAN searched the spins and the numbers of filled σ, π, δ and φ orbitals, in the like double-zeta basis, with real orbitals and the symmetry C2v. It moved one electron at a time, tried the neighbouring distances' configurations and orbitals, and tried opposite spins on the two atoms. The other methods ranked up to twelve of its configurations within 2 eV of its lowest, in that basis. Its own lowest few and each of theirs were then run in the triple-zeta basis, where each method gives its lowest. They all start from r²SCAN's orbitals, so they can miss a state that it puts higher or lacks, as where Hartree–Fock would part the two spins further, or slide into another of the same symmetry. No solution's stability was tested, so one may be a saddle point, and too high. For each free atom, up to eight within 2 eV were run in every method. A d-block atom was also run from every high-spin filling of its s and d orbitals, and of their hybrids. Under about 100 eV, Hartree–Fock then made a like search of its own for the pair, and gives the lower of its two results. MP2 and CCSD(T) weren't run on that search's states.", "correlated_methods": "CCSD(T) is unrestricted MP2 in the triple-zeta basis, plus the difference between CCSD(T) and MP2 in the double-zeta one, without its highest empty orbitals. For the pair it's the lowest over the configurations that are lowest in r²SCAN, ωB97M-V or MP2. A run with an amplitude over 0.6 has broken down, and isn't counted, for the pair or for an atom. CCSD(T) also needs the same Hartree–Fock determinant in both bases. So under 100 eV it isn't given where a jump in the difference between their MP2 correlation energies suggests otherwise, as at about 0.2% of points. MP2 and CCSD(T) correlate the outer 29 of the 57 electrons, and are given only at distances where a gap still lies between those and the rest. In MP2 tests of four heavy pairs that freeze shallow shells, that raised the repulsion by up to 4% at 20 to 110 eV, and by up to 16% at a few eV.", "formulas": "ZBL, Kr–C and Molière aren't calculations of this pair. They're the general screened Coulomb formulas that simulators of sputtering and implantation use, with the last two on Firsov's screening length, as in SDTrimSP's manual (Mutzke et al., report IPP 2019-02).", "numerical_checks": "A sample of 89 pairs was searched again, about twice as widely. Atoms with open d shells are the hardest to search, and there is one such atom in 39 of those pairs, and two in 14. Of the sample's 1845 distances, the second search was over 0.05 eV lower at 5 (at worst by 0.08 eV, for Mg–La at 2.2 Å, or 4% of its energy of 2.11 eV), and the first at 4 (at worst by 0.12 eV, for Br–Zr at 2 Å, or 7.1% of its energy of -1.67 eV). At 24 test geometries of 12 pairs, a much finer grid, exact integrals on the same density, and dropping fewer nearly dependent functions each moved r²SCAN's repulsion by at most 0.004 eV, and at most 0.7%.", "lab_check": "This sort of pair hasn't been checked against measurements, which we have only for pairs of noble gases. Pairs of noble gases missed our check against 26 curves of 14 pairs, which were fitted to the scattering of fast beams between 1954 and 1974, and mostly come from one review (Leonas, Sov. Phys. Usp. 15, 266 (1973)). At the middles of those curves, from 0.4 to 78 eV, r²SCAN's closest approach is off by a mean 5.4% (the mark was 5%, the signed mean is +3.7% and the worst 13%), CCSD(T)'s by 5.4% and the ZBL formula's by 9.7%. In its changes between pairs, of a mean 0.61 Å, r²SCAN is off by 21% (the mark was a third), with the right sign in 219 of the 222 over 0.1 Å.", "doubts": ["CCSD(T) puts the free V atom's configuration that is lowest in r²SCAN 0.3 eV over another. So the two methods' curves end in unlike atoms, and r²SCAN's last few eV are less sure, as are the formulas' errors against them.", "Some of these results are doubtful; see the notes after them."], "free_atoms_in_r²SCAN": {"V": {"spin": 5, "highest_filled_level_eV": -2.8, "spin_in_other_methods": {"ωB97M-V": 3, "Hartree–Fock": 3, "CCSD(T)": 3}}, "Se": {"spin": 2, "highest_filled_level_eV": -5.98}}, "energies_eV": [{"distance_Å": 0.25, "r²SCAN": 8355.6, "LDA": 8336.1, "PBE0": 8351.8, "ωB97M-V": 8355.9, "Hartree–Fock": 8365.7, "ZBL": 8436.8, "Kr–C": 8436.0, "Molière": 8393.2}, {"distance_Å": 0.3, "r²SCAN": 5446.4, "LDA": 5429.4, "PBE0": 5442.9, "ωB97M-V": 5446.5, "Hartree–Fock": 5454.7, "ZBL": 5492.6, "Kr–C": 5542.7, "Molière": 5694.2}, {"distance_Å": 0.35, "r²SCAN": 3764.5, "LDA": 3749.8, "PBE0": 3761.6, "ωB97M-V": 3764.8, "Hartree–Fock": 3772.5, "ZBL": 3730.8, "Kr–C": 3791.1, "Molière": 4043.7}, {"distance_Å": 0.4, "r²SCAN": 2611.5, "LDA": 2599.9, "PBE0": 2609.4, "ωB97M-V": 2612.0, "Hartree–Fock": 2618.1, "MP2": 2612.9, "CCSD(T)": 2614.0, "ZBL": 2619.5, "Kr–C": 2673.6, "Molière": 2966.3}, {"distance_Å": 0.45, "r²SCAN": 1817.0, "LDA": 1807.8, "PBE0": 1815.5, "ωB97M-V": 1817.5, "Hartree–Fock": 1821.6, "MP2": 1816.8, "CCSD(T)": 1817.9, "ZBL": 1889.0, "Kr–C": 1932.1, "Molière": 2227.7}, {"distance_Å": 0.5, "r²SCAN": 1301.5, "LDA": 1293.9, "PBE0": 1300.5, "ωB97M-V": 1302.1, "Hartree–Fock": 1305.6, "MP2": 1300.9, "CCSD(T)": 1302.0, "ZBL": 1392.4, "Kr–C": 1424.9, "Molière": 1702.5}, {"distance_Å": 0.6, "r²SCAN": 727.3, "LDA": 721.5, "PBE0": 726.9, "ωB97M-V": 728.1, "Hartree–Fock": 732.0, "MP2": 726.5, "CCSD(T)": 727.8, "ZBL": 796.6, "Kr–C": 813.8, "Molière": 1031.7}, {"distance_Å": 0.7, "r²SCAN": 441.9, "LDA": 436.8, "PBE0": 441.8, "ωB97M-V": 442.8, "Hartree–Fock": 448.1, "MP2": 441.0, "CCSD(T)": 442.7, "ZBL": 480.1, "Kr–C": 489.3, "Molière": 646.6}, {"distance_Å": 0.8, "r²SCAN": 278.2, "LDA": 273.4, "PBE0": 278.3, "ωB97M-V": 279.1, "Hartree–Fock": 286.0, "MP2": 276.8, "CCSD(T)": 279.0, "ZBL": 300.8, "Kr–C": 305.8, "Molière": 414.6}, {"distance_Å": 0.9, "r²SCAN": 175.6, "LDA": 171.1, "PBE0": 175.8, "ωB97M-V": 176.4, "Hartree–Fock": 183.9, "MP2": 173.7, "CCSD(T)": 176.2, "ZBL": 194.1, "Kr–C": 196.8, "Molière": 270.3}, {"distance_Å": 1.0, "r²SCAN": 110.8, "LDA": 106.9, "PBE0": 111.2, "ωB97M-V": 111.7, "Hartree–Fock": 116.5, "MP2": 109.0, "CCSD(T)": 111.4, "ZBL": 128.4, "Kr–C": 129.6, "Molière": 178.4}, {"distance_Å": 1.1, "r²SCAN": 69.84, "LDA": 66.9, "PBE0": 70.21, "ωB97M-V": 70.6, "Hartree–Fock": 75.04, "MP2": 68.94, "CCSD(T)": 70.39, "ZBL": 86.69, "Kr–C": 86.89, "Molière": 119.0}, {"distance_Å": 1.2, "r²SCAN": 44.06, "LDA": 41.4, "PBE0": 44.44, "ωB97M-V": 44.86, "Hartree–Fock": 48.85, "MP2": 43.52, "CCSD(T)": 44.62, "ZBL": 59.6, "Kr–C": 59.04, "Molière": 80.06}, {"distance_Å": 1.3, "r²SCAN": 27.78, "LDA": 25.25, "PBE0": 28.16, "ωB97M-V": 28.57, "Hartree–Fock": 32.48, "MP2": 27.14, "CCSD(T)": 28.24, "ZBL": 41.65, "Kr–C": 40.55, "Molière": 54.23}, {"distance_Å": 1.4, "r²SCAN": 16.46, "LDA": 14.16, "PBE0": 16.81, "ωB97M-V": 17.05, "Hartree–Fock": 21.91, "MP2": 15.7, "CCSD(T)": 16.88, "ZBL": 29.55, "Kr–C": 28.09, "Molière": 36.95}, {"distance_Å": 1.5, "r²SCAN": 8.905, "LDA": 6.805, "PBE0": 9.241, "ωB97M-V": 9.462, "Hartree–Fock": 14.02, "MP2": 8.626, "CCSD(T)": 9.323, "ZBL": 21.25, "Kr–C": 19.6, "Molière": 25.31}, {"distance_Å": 1.6, "r²SCAN": 3.851, "LDA": 1.936, "PBE0": 4.174, "ωB97M-V": 4.493, "Hartree–Fock": 8.59, "MP2": 3.715, "CCSD(T)": 4.306, "ZBL": 15.48, "Kr–C": 13.75, "Molière": 17.41}, {"distance_Å": 1.8, "r²SCAN": -1.627, "LDA": -3.232, "PBE0": -1.314, "ωB97M-V": -1.021, "Hartree–Fock": 2.432, "MP2": -1.434, "CCSD(T)": -1.21, "ZBL": 8.498, "Kr–C": 6.864, "Molière": 8.333}, {"distance_Å": 2.0, "r²SCAN": -3.656, "LDA": -5.033, "PBE0": -3.34, "ωB97M-V": -3.054, "Hartree–Fock": -0.162, "MP2": -3.118, "CCSD(T)": -3.246, "ZBL": 4.85, "Kr–C": 3.475, "Molière": 4.038}], "closest_approach": {"about": "The turning point of a head-on collision with that energy in the centre-of-mass frame, by interpolating each method's energies.", "values": [{"energy_eV": 1, "distance_Å": {"r²SCAN": 1.681, "LDA": 1.626, "PBE0": 1.692, "ωB97M-V": 1.703, "Hartree–Fock": 1.87, "MP2": 1.68, "CCSD(T)": 1.696, "ZBL": 2.626, "Kr–C": 2.374, "Molière": 2.393}, "formulas'_errors_in_%_of_r²SCAN's_distance": {"ZBL": 56.2, "Kr–C": 41.2, "Molière": 42.3}, "of_the_methods_but_Hartree–Fock": {"spread_in_%_of_r²SCAN's_distance": 4.6, "against_ZBL": "all stop the atoms closer together"}}, {"energy_eV": 3, "distance_Å": {"r²SCAN": 1.622, "LDA": 1.574, "PBE0": 1.63, "ωB97M-V": 1.639, "Hartree–Fock": 1.775, "MP2": 1.619, "CCSD(T)": 1.634, "ZBL": 2.181, "Kr–C": 2.044, "Molière": 2.083}, "formulas'_errors_in_%_of_r²SCAN's_distance": {"ZBL": 34.5, "Kr–C": 26.0, "Molière": 28.4}, "of_the_methods_but_Hartree–Fock": {"spread_in_%_of_r²SCAN's_distance": 4.0, "against_ZBL": "all stop the atoms closer together"}}, {"energy_eV": 10, "distance_Å": {"r²SCAN": 1.483, "LDA": 1.451, "PBE0": 1.488, "ωB97M-V": 1.491, "Hartree–Fock": 1.571, "MP2": 1.477, "CCSD(T)": 1.489, "ZBL": 1.744, "Kr–C": 1.691, "Molière": 1.75}, "formulas'_errors_in_%_of_r²SCAN's_distance": {"ZBL": 17.6, "Kr–C": 14.1, "Molière": 18.0}, "of_the_methods_but_Hartree–Fock": {"spread_in_%_of_r²SCAN's_distance": 2.7, "against_ZBL": "all stop the atoms closer together"}}, {"energy_eV": 30, "distance_Å": {"r²SCAN": 1.284, "LDA": 1.266, "PBE0": 1.287, "ωB97M-V": 1.29, "Hartree–Fock": 1.32, "MP2": 1.28, "CCSD(T)": 1.287, "ZBL": 1.395, "Kr–C": 1.382, "Molière": 1.455}, "formulas'_errors_in_%_of_r²SCAN's_distance": {"ZBL": 8.7, "Kr–C": 7.6, "Molière": 13.3}, "of_the_methods_but_Hartree–Fock": {"spread_in_%_of_r²SCAN's_distance": 1.8, "against_ZBL": "all stop the atoms closer together"}}, {"energy_eV": 100, "distance_Å": {"r²SCAN": 1.022, "LDA": 1.014, "PBE0": 1.023, "ωB97M-V": 1.024, "Hartree–Fock": 1.034, "MP2": 1.019, "CCSD(T)": 1.024, "ZBL": 1.063, "Kr–C": 1.064, "Molière": 1.144}, "formulas'_errors_in_%_of_r²SCAN's_distance": {"ZBL": 4.0, "Kr–C": 4.1, "Molière": 11.9}, "of_the_methods_but_Hartree–Fock": {"spread_in_%_of_r²SCAN's_distance": 1.0, "against_ZBL": "all stop the atoms closer together"}}, {"energy_eV": 300, "distance_Å": {"r²SCAN": 0.784, "LDA": 0.78, "PBE0": 0.784, "ωB97M-V": 0.784, "Hartree–Fock": 0.789, "MP2": 0.783, "CCSD(T)": 0.784, "ZBL": 0.801, "Kr–C": 0.804, "Molière": 0.875}, "formulas'_errors_in_%_of_r²SCAN's_distance": {"ZBL": 2.2, "Kr–C": 2.6, "Molière": 11.7}, "of_the_methods_but_Hartree–Fock": {"spread_in_%_of_r²SCAN's_distance": 0.5, "against_ZBL": "all stop the atoms closer together"}}, {"energy_eV": 1000, "distance_Å": {"r²SCAN": 0.543, "LDA": 0.542, "PBE0": 0.543, "ωB97M-V": 0.543, "Hartree–Fock": 0.544, "MP2": 0.543, "CCSD(T)": 0.543, "ZBL": 0.558, "Kr–C": 0.562, "Molière": 0.606}, "formulas'_errors_in_%_of_r²SCAN's_distance": {"ZBL": 2.7, "Kr–C": 3.5, "Molière": 11.7}, "of_the_methods_but_Hartree–Fock": {"spread_in_%_of_r²SCAN's_distance": 0.2, "against_ZBL": "all stop the atoms closer together"}}, {"energy_eV": 3000, "distance_Å": {"r²SCAN": 0.381, "LDA": 0.3804, "PBE0": 0.3809, "ωB97M-V": 0.381, "Hartree–Fock": 0.3813, "ZBL": 0.3803, "Kr–C": 0.3831, "Molière": 0.3981}, "formulas'_errors_in_%_of_r²SCAN's_distance": {"ZBL": -0.2, "Kr–C": 0.6, "Molière": 4.5}, "of_the_methods_but_Hartree–Fock": {"spread_in_%_of_r²SCAN's_distance": 0.2, "against_ZBL": "all stop the atoms farther apart"}}]}, "momentum_transfer_cross_section": {"about": "The classical scattering integral of 1 − cos θ over the impact area, at that energy in the centre-of-mass frame, by our own quadrature. A calculated curve counts only where it's positive, so the pair's attraction is left out. The nuclear stopping is the energy that the moving atom loses to one at rest, integrated over the impact area, and so is that area times half its loss in a head-on collision. It's for the elements' mean masses, and leaves out electronic stopping.", "values": [{"energy_eV": 100, "area_Å²": {"r²SCAN": 3.84, "LDA": 3.78, "PBE0": 3.85, "ωB97M-V": 3.86, "Hartree–Fock": 3.95, "MP2": 3.82, "CCSD(T)": 3.85, "ZBL": 4.2, "Kr–C": 4.2, "Molière": 4.78}, "formulas'_errors_in_%_of_r²SCAN's_area": {"ZBL": 9.2, "Kr–C": 9.2, "Molière": 24.3}, "nuclear_stopping": {"V on Se": {"energy_in_the_laboratory_eV": 165, "eV_Å²": {"r²SCAN": 301.0, "ZBL": 329.0}}, "Se on V": {"energy_in_the_laboratory_eV": 255, "eV_Å²": {"r²SCAN": 467.0, "ZBL": 510.0}}}}, {"energy_eV": 300, "area_Å²": {"r²SCAN": 2.35, "LDA": 2.33, "PBE0": 2.36, "ωB97M-V": 2.36, "Hartree–Fock": 2.39, "MP2": 2.34, "CCSD(T)": 2.36, "ZBL": 2.45, "Kr–C": 2.48, "Molière": 2.91}, "formulas'_errors_in_%_of_r²SCAN's_area": {"ZBL": 4.2, "Kr–C": 5.2, "Molière": 23.6}, "nuclear_stopping": {"V on Se": {"energy_in_the_laboratory_eV": 494, "eV_Å²": {"r²SCAN": 554.0, "ZBL": 577.0}}, "Se on V": {"energy_in_the_laboratory_eV": 765, "eV_Å²": {"r²SCAN": 859.0, "ZBL": 895.0}}}}, {"energy_eV": 1000, "area_Å²": {"r²SCAN": 1.19, "LDA": 1.18, "PBE0": 1.19, "ωB97M-V": 1.19, "Hartree–Fock": 1.19, "MP2": 1.19, "CCSD(T)": 1.19, "ZBL": 1.24, "Kr–C": 1.26, "Molière": 1.49}, "formulas'_errors_in_%_of_r²SCAN's_area": {"ZBL": 4.7, "Kr–C": 6.1, "Molière": 25.5}, "nuclear_stopping": {"V on Se": {"energy_in_the_laboratory_eV": 1645, "eV_Å²": {"r²SCAN": 932.0, "ZBL": 976.0}}, "Se on V": {"energy_in_the_laboratory_eV": 2550, "eV_Å²": {"r²SCAN": 1440.0, "ZBL": 1510.0}}}}, {"energy_eV": 3000, "area_Å²": {"r²SCAN": 0.593, "LDA": 0.591, "PBE0": 0.592, "ωB97M-V": 0.593, "Hartree–Fock": 0.593, "ZBL": 0.607, "Kr–C": 0.617, "Molière": 0.695}, "formulas'_errors_in_%_of_r²SCAN's_area": {"ZBL": 2.4, "Kr–C": 4.1, "Molière": 17.3}, "nuclear_stopping": {"V on Se": {"energy_in_the_laboratory_eV": 4935, "eV_Å²": {"r²SCAN": 1390.0, "ZBL": 1430.0}}, "Se on V": {"energy_in_the_laboratory_eV": 7651, "eV_Å²": {"r²SCAN": 2160.0, "ZBL": 2210.0}}}}]}, "electronic_states": {"about": "In r²SCAN. The screening is the energy as a share of the bare nuclei's repulsion. The spin is the excess of electrons with one spin over those with the other, or 2S. Where S² is well over S(S + 1), the determinant mixes several spin states, and its spin needn't be the true ground state's. Other methods' spins are given where their lowest configuration's differs. A dipole is positive if the second atom's end is. The next configuration's energy is over the lowest's, and is given only where one that was run lies within 1 eV. It has to differ in its numbers of σ, π, δ or φ electrons, or of doubly filled orbitals.", "values": [{"distance_Å": 0.25, "screening": 0.186, "electrons": "24 σ, 24 π, 9 δ", "spin": 1, "S²": 0.75, "highest_filled_level_eV": -2.33, "dipole_D": 1.41, "starts_tried": 7}, {"distance_Å": 0.3, "screening": 0.145, "electrons": "25 σ, 24 π, 8 δ", "spin": 1, "S²": 0.76, "highest_filled_level_eV": -2.73, "dipole_D": 1.57, "next_configuration_eV": 0.73, "starts_tried": 8}, {"distance_Å": 0.35, "screening": 0.117, "electrons": "25 σ, 24 π, 8 δ", "spin": 1, "S²": 0.76, "highest_filled_level_eV": -2.8, "dipole_D": 1.49, "next_configuration_eV": 0.95, "starts_tried": 8}, {"distance_Å": 0.4, "screening": 0.0928, "electrons": "25 σ, 24 π, 8 δ", "spin": 1, "S²": 0.76, "highest_filled_level_eV": -3.98, "dipole_D": -0.9, "starts_tried": 6}, {"distance_Å": 0.45, "screening": 0.0726, "electrons": "25 σ, 24 π, 8 δ", "spin": 1, "S²": 0.75, "highest_filled_level_eV": -4.02, "dipole_D": -0.91, "starts_tried": 6}, {"distance_Å": 0.5, "screening": 0.0578, "electrons": "25 σ, 24 π, 8 δ", "spin": 1, "S²": 0.75, "highest_filled_level_eV": -3.92, "dipole_D": -0.65, "starts_tried": 6}, {"distance_Å": 0.6, "screening": 0.0388, "electrons": "25 σ, 24 π, 8 δ", "spin": 1, "S²": 0.75, "highest_filled_level_eV": -3.72, "dipole_D": 0.04, "starts_tried": 6}, {"distance_Å": 0.7, "screening": 0.0275, "electrons": "25 σ, 24 π, 8 δ", "spin": 1, "S²": 0.75, "highest_filled_level_eV": -3.5, "dipole_D": 0.79, "starts_tried": 6}, {"distance_Å": 0.8, "screening": 0.0198, "electrons": "25 σ, 24 π, 8 δ", "spin": 1, "S²": 0.75, "highest_filled_level_eV": -3.36, "dipole_D": 1.43, "next_configuration_eV": 0.53, "starts_tried": 7}, {"distance_Å": 0.9, "screening": 0.014, "electrons": "25 σ, 24 π, 8 δ", "spin": 1, "S²": 0.75, "highest_filled_level_eV": -3.44, "dipole_D": 1.28, "next_configuration_eV": 0.33, "starts_tried": 20}, {"distance_Å": 1.0, "screening": 0.00984, "electrons": "25 σ, 25 π, 7 δ", "spin": 3, "S²": 3.76, "highest_filled_level_eV": -3.62, "dipole_D": 0.05, "spin_in_other_methods": {"LDA": 1, "ωB97M-V": 1, "Hartree–Fock": 5, "MP2": 1, "CCSD(T)": 1}, "next_configuration_eV": 0.23, "starts_tried": 22}, {"distance_Å": 1.1, "screening": 0.00682, "electrons": "25 σ, 26 π, 6 δ", "spin": 5, "S²": 8.76, "highest_filled_level_eV": -3.89, "dipole_D": -0.38, "spin_in_other_methods": {"LDA": 1}, "next_configuration_eV": 0.15, "starts_tried": 22}, {"distance_Å": 1.2, "screening": 0.0047, "electrons": "26 σ, 25 π, 6 δ", "spin": 5, "S²": 8.76, "highest_filled_level_eV": -3.54, "dipole_D": 0.45, "spin_in_other_methods": {"LDA": 3, "ωB97M-V": 3, "MP2": 3, "CCSD(T)": 3}, "next_configuration_eV": 0.28, "starts_tried": 36}, {"distance_Å": 1.3, "screening": 0.00321, "electrons": "27 σ, 24 π, 6 δ", "spin": 3, "S²": 3.78, "highest_filled_level_eV": -3.55, "dipole_D": -0.28, "spin_in_other_methods": {"Hartree–Fock": 5}, "next_configuration_eV": 0.19, "starts_tried": 33}, {"distance_Å": 1.4, "screening": 0.00205, "electrons": "27 σ, 24 π, 6 δ", "spin": 3, "S²": 3.78, "highest_filled_level_eV": -3.88, "dipole_D": -1.44, "spin_in_other_methods": {"ωB97M-V": 1}, "next_configuration_eV": 0.55, "starts_tried": 25}, {"distance_Å": 1.5, "screening": 0.00119, "electrons": "27 σ, 24 π, 6 δ", "spin": 3, "S²": 3.78, "highest_filled_level_eV": -3.74, "dipole_D": -2.18, "spin_in_other_methods": {"ωB97M-V": 1, "MP2": 1, "CCSD(T)": 1}, "next_configuration_eV": 0.53, "starts_tried": 28}, {"distance_Å": 1.6, "screening": 0.000547, "electrons": "27 σ, 24 π, 6 δ", "spin": 3, "S²": 3.79, "highest_filled_level_eV": -3.77, "dipole_D": -2.74, "spin_in_other_methods": {"ωB97M-V": 1}, "next_configuration_eV": 0.28, "starts_tried": 33}, {"distance_Å": 1.8, "screening": -0.00026, "electrons": "27 σ, 24 π, 6 δ", "spin": 3, "S²": 3.83, "highest_filled_level_eV": -4.05, "dipole_D": -3.71, "next_configuration_eV": 0.44, "starts_tried": 26}, {"distance_Å": 2.0, "screening": -0.000649, "electrons": "27 σ, 24 π, 6 δ", "spin": 3, "S²": 3.89, "highest_filled_level_eV": -4.39, "dipole_D": -4.62, "next_configuration_eV": 0.5, "starts_tried": 26}]}, "convergence_with_the_basis": [{"distance_Å": 0.4, "r²SCAN_eV": {"double_zeta": 2635.3, "triple_zeta": 2611.5, "quadruple_zeta": 2609.8}, "triple_over_quadruple_in_%": 0.1}, {"distance_Å": 0.8, "r²SCAN_eV": {"double_zeta": 281.8, "triple_zeta": 278.2, "quadruple_zeta": 277.5}, "triple_over_quadruple_in_%": 0.2}, {"distance_Å": 1.3, "r²SCAN_eV": {"double_zeta": 27.9, "triple_zeta": 27.78, "quadruple_zeta": 27.76}, "triple_over_quadruple_in_%": 0.1}, {"distance_Å": 1.6, "r²SCAN_eV": {"double_zeta": 3.804, "triple_zeta": 3.851, "quadruple_zeta": 3.847}, "triple_over_quadruple_in_%": 0.1}], "against_VASP": {"about": "How close VASP's PAW files can come. These are other runs than those above: r²SCAN without spin and with Fermi smearing of 0.3 eV, for the pair and its atoms, so that both codes treat spin and occupations alike. The values are free energies. VASP had its PBE-made files, a cubic box of 11 Å and the stated cutoff. Its error is against PySCF with all electrons, and includes those of its frozen cores, its overlapping spheres, its cutoff and its box, and that of PySCF's basis. The box's reached 3.5% in tests with Cs, at 3 eV. VASP's error is given as a percentage only where the all-electron repulsion is over 3 eV. A null is a run that didn't converge or finish, as VASP's may not where its spheres overlap far.", "values": [{"distance_Å": 0.9, "all_electrons_eV": 172.8, "VASP_eV": {"V and Se at 400 eV": 75.8, "V_pv and Se at 400 eV": 96.48, "V_sv_GW and Se_sv_GW at 900 eV": 200.1}, "error_in_%": {"V and Se at 400 eV": -56.1, "V_pv and Se at 400 eV": -44.2, "V_sv_GW and Se_sv_GW at 900 eV": 15.8}}, {"distance_Å": 1.0, "all_electrons_eV": 108.2, "VASP_eV": {"V and Se at 400 eV": 55.23, "V_pv and Se at 400 eV": 63.62, "V_sv_GW and Se_sv_GW at 900 eV": 113.7}, "error_in_%": {"V and Se at 400 eV": -49.0, "V_pv and Se at 400 eV": -41.2, "V_sv_GW and Se_sv_GW at 900 eV": 5.1}}, {"distance_Å": 1.1, "all_electrons_eV": 67.8, "VASP_eV": {"V and Se at 400 eV": 40.5, "V_pv and Se at 400 eV": 43.84, "V_sv_GW and Se_sv_GW at 900 eV": 67.81}, "error_in_%": {"V and Se at 400 eV": -40.3, "V_pv and Se at 400 eV": -35.3, "V_sv_GW and Se_sv_GW at 900 eV": 0.0}}, {"distance_Å": 1.2, "all_electrons_eV": 42.58, "VASP_eV": {"V and Se at 400 eV": 29.4, "V_pv and Se at 400 eV": 30.85, "V_sv_GW and Se_sv_GW at 900 eV": 42.03}, "error_in_%": {"V and Se at 400 eV": -30.9, "V_pv and Se at 400 eV": -27.5, "V_sv_GW and Se_sv_GW at 900 eV": -1.3}}, {"distance_Å": 1.3, "all_electrons_eV": 25.8, "VASP_eV": {"V and Se at 400 eV": 20.16, "V_pv and Se at 400 eV": 20.93, "V_sv_GW and Se_sv_GW at 900 eV": 25.54}, "error_in_%": {"V and Se at 400 eV": -21.8, "V_pv and Se at 400 eV": -18.9, "V_sv_GW and Se_sv_GW at 900 eV": -1.0}}, {"distance_Å": 1.4, "all_electrons_eV": 14.45, "VASP_eV": {"V and Se at 400 eV": 12.44, "V_pv and Se at 400 eV": 12.96, "V_sv_GW and Se_sv_GW at 900 eV": 14.37}, "error_in_%": {"V and Se at 400 eV": -13.9, "V_pv and Se at 400 eV": -10.4, "V_sv_GW and Se_sv_GW at 900 eV": -0.6}}, {"distance_Å": 1.5, "all_electrons_eV": 6.925, "VASP_eV": {"V and Se at 400 eV": 6.384, "V_pv and Se at 400 eV": 6.714, "V_sv_GW and Se_sv_GW at 900 eV": 6.888}, "error_in_%": {"V and Se at 400 eV": -7.8, "V_pv and Se at 400 eV": -3.0, "V_sv_GW and Se_sv_GW at 900 eV": -0.5}}, {"distance_Å": 1.6, "all_electrons_eV": 1.968, "VASP_eV": {"V and Se at 400 eV": 1.922, "V_pv and Se at 400 eV": 2.088, "V_sv_GW and Se_sv_GW at 900 eV": 1.941}}, {"distance_Å": 1.8, "all_electrons_eV": -3.237, "VASP_eV": {"V and Se at 400 eV": -3.19, "V_pv and Se at 400 eV": -3.152, "V_sv_GW and Se_sv_GW at 900 eV": -3.256}}, {"distance_Å": 2.0, "all_electrons_eV": -5.012, "VASP_eV": {"V and Se at 400 eV": -5.024, "V_pv and Se at 400 eV": -4.982, "V_sv_GW and Se_sv_GW at 900 eV": -5.026}}, {"distance_Å": 2.2, "all_electrons_eV": -5.202, "VASP_eV": {"V and Se at 400 eV": -5.22, "V_pv and Se at 400 eV": -5.188, "V_sv_GW and Se_sv_GW at 900 eV": -5.213}}]}, "notes_on_the_results": {"doubts": ["At 1.2 Å a coupled-cluster amplitude is over 0.25, so one determinant describes the pair poorly, and MP2 and CCSD(T) are less sure there."]}, "run_times": ["a free atom's levels in PySCF, in r²SCAN and then Hartree–Fock, to choose its frozen core, 2 runs (1 atoms): 5 to 7 s each on 16 vCPUs (AMD EPYC).", "all-electron runs of a free atom in PySCF: a search of its configurations in r²SCAN, and then LDA, PBE0, ωB97M-V, Hartree–Fock, MP2 and CCSD(T), 2 runs (1 atoms): 25 to 179 s each on 16 vCPUs (AMD EPYC).", "all-electron runs of the pair at each distance in PySCF: a search of its configurations in r²SCAN, and then LDA, PBE0, ωB97M-V, Hartree–Fock, MP2 and CCSD(T) (2 atoms): 4,909 s on 32 vCPUs (AMD EPYC).", "a search of the pair's configurations, in all-electron Hartree–Fock in PySCF (2 atoms): 928 s on 16 vCPUs (AMD EPYC).", "all-electron runs of a free atom in PySCF, from each high-spin filling of its s and d orbitals: r²SCAN, LDA, PBE0, ωB97M-V, Hartree–Fock, MP2 and CCSD(T) (1 atoms): 87 s on 16 vCPUs (Intel Xeon).", "all-electron r²SCAN single points without spin in PySCF, of the pair and its atoms (2 atoms): 163 s on 16 vCPUs (AMD EPYC)."]}